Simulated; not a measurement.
{"formula": "CaGeO3", "space_group": "Pnma", "property": "the bulk modulus, at the volume where the RPA's energy is least", "method": {"name": "the RPA on the bulk modulus, starting from the crystal as relaxed in r²SCAN", "program": "VASP 6.6.1; our DFT code", "by_quantity": ["bulk modulus: RPA"], "in_general": "Exact exchange plus correlation in the random-phase approximation (RPA), on r²SCAN's orbitals (usually PBEsol's with Na), at five volumes, without vibrations. The ground state's method gives the curve's shape. Against measurements listed by Goldzak et al. (2022) and Levämäki et al. (2014), it missed on average by 2% for seven simple insulators, 4% for ten nonmagnetic transition metals and 7% for five soft metals. r²SCAN missed by 3, 8 and 6%. VASP gives the exchange and correlation energies, or our DFT code for a soft metal, and the other repeats them only in a separate check. Our own scripts choose the cells, combine and extrapolate the runs, and fit the curve.", "caveats": ["The error is judged from the energies' scatter and their changes with the settings, and from the error of the volume, on which a modulus depends steeply. It leaves out the RPA's own error."]}, "notes": ["VASP calculated the energy by the RPA, with exact exchange, on r²SCAN's orbitals, at 8.48, 9.37, 10.36, 11.44 and 12.65 Å³ per atom. The cell's shape changes as it does under a slight pressure in r²SCAN. At each volume, r²SCAN relaxed the atoms.", "The exact exchange has a correction for the frozen outer core of Ge, from separate runs with and without those shells in the valence.", "The error is judged from the energies' scatter and their changes with the settings, and from the error of the volume, on which a modulus depends steeply. It leaves out the RPA's own error. The calculations went as far as 18 k-points, with reduced cutoffs on the finest mesh."], "values": {"bulk_modulus_by_the_RPA_in_GPa": 210}, "structure": {"cell": {"a": 5.285, "b": 7.449, "c": 5.261}, "sites": [["Ca", "4c", 0.035, 0.25, 0.493], ["Ge", "4a", 0, 0, 0], ["O", "4c", 0.4882, 0.25, 0.5676], ["O", "8d", 0.2145, 0.5351, 0.7136]], "relaxed_in": "r²SCAN", "starting_structure": "a calculated one from the Materials Project"}, "notes_on_the_results": {"notes": ["Bulk modulus by the RPA: 210 ± 12 GPa, at zero pressure and without vibrations. That is at 10.30 Å³ per atom, where its energy is least.", "From the same cells r²SCAN gives 202 GPa, at its own 10.36 Å³ per atom. The two methods' own moduli differ by no more than the error, so this doesn't settle which is the larger.", "At those volumes the RPA's energy lies 303, 67, 0, 69 and 217 meV per atom above the lowest of them, and r²SCAN's figures are 305, 70, 0, 59 and 208.", "r²SCAN's curve is scaled and tilted to fit the RPA's energies, which scatter about it by 1.5 meV per atom. The symmetry is kept, so nothing here tests whether the crystal is stable."], "on_the_method": {"uncertainty_of_the_calculation": {"bulk modulus": "11 GPa"}}}, "run_times": {"this_calculation": ["Our DFT code, r²SCAN relaxation in a fixed cell, 8 runs (20 atoms, 200 k-points): from 9 s (1 step) to 19 s (7 steps) on 16 vCPUs, summing to 1.9 min."]}}